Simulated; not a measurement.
{"formula": "C8H10F3N3O3", "space_group": "P-1", "property": "band gap", "method": {"name": "HSE06, without phonons or spin–orbit coupling, but for the values that name the coupling", "program": "dft", "known_error": "In our tests on crystals of molecules or rare-gas atoms, HSE06's gap was 2 to 4.6 eV narrower than our G₀W₀'s and 3.8 narrower than one measured band gap, though 0.3 above one edge of absorption."}, "notes": ["Coordinates of k are in the reciprocal axes of the conventional cell."], "structure": {"cell": {"a": 4.751, "b": 10.64, "c": 10.865, "alpha": 107.39, "beta": 96.93, "gamma": 98.84}, "sites": [["C", "2i", -0.0074, 0.0801, 0.3252], ["C", "2i", 0.0854, 0.6908, 0.9213], ["C", "2i", 0.1221, 0.5416, 0.7149], ["C", "2i", 0.1438, 0.4006, 0.0724], ["C", "2i", 0.2041, 0.8237, 0.0222], ["C", "2i", 0.2204, 0.1906, 0.3058], ["C", "2i", 0.2285, 0.5212, 0.1792], ["C", "2i", 0.4511, 0.2687, 0.7155], ["H", "2i", 0.1126, 0.832, 0.1106], ["H", "2i", 0.1522, 0.9038, 0.9852], ["H", "2i", 0.1917, 0.4293, 0.5403], ["H", "2i", 0.256, 0.3827, -0.0101], ["H", "2i", 0.2505, 0.2199, 0.7342], ["H", "2i", 0.3923, 0.7294, 0.8079], ["H", "2i", 0.388, 0.7945, 0.2894], ["H", "2i", 0.4291, 0.588, 0.6095], ["H", "2i", 0.4394, 0.8403, 0.0463], ["H", "2i", 0.4153, 0.2918, 0.6247], ["O", "2i", 0.278, 0.3001, 0.3969], ["O", "2i", 0.3236, 0.1571, 0.2037], ["O", "2i", 0.4537, 0.6091, 0.1738], ["N", "2i", 0.0993, 0.5508, 0.2818], ["N", "2i", 0.2155, 0.6607, 0.8144], ["N", "2i", 0.2567, 0.5185, 0.6139], ["F", "2i", 0.1748, 0.87, 0.5896], ["F", "2i", 0.1281, 0.996, 0.371], ["F", "2i", 0.1828, 0.9952, 0.7883]], "relaxed_in": "r²SCAN+rVV10", "starting_structure": "a measured one from the Crystallography Open Database"}, "values": {"band_gap_eV": 4.46, "gap_type": "indirect, but nearly direct", "valence_top_at": "zone-boundary point k = (0.5, 0, 0)", "conduction_bottom_at": "zone-boundary point k = (0.5, 0, −0.5)", "least_direct_gap_eV": 4.47, "least_direct_gap_at": "zone-boundary point k = (0.5, 0, 0)", "band_gap_with_spin_orbit_eV": 4.46}, "ground_state": {"method": "r²SCAN+rVV10", "program": "dft", "energy_above_hull_meV_per_atom": 228, "band_gap_eV": 3.62, "magnetic_order": "none"}, "notes_on_the_results": {"notes": ["Spin–orbit coupling doesn't change the gap in r²SCAN on this structure, and so is taken not to change HSE06's.", "The remaining notes are on the crystal's structure and ground state.", "Its volume ends 6% smaller than in the measured structure from which it began. The calculation leaves out thermal and zero-point expansion."]}, "run_times": {"this_property": ["HSE06 single point with band energies (54 atoms, 16 k-points, bands at 4 k-points): 35 s on 32 vCPUs (Intel Xeon).", "r²SCAN single point, 2 runs (54 atoms): 5 s (20 k-points) and 11 s (84 k-points) on 16 vCPUs (AMD EPYC).", "r²SCAN single point with band energies, 2 runs (54 atoms, 20 k-points): 14 s (bands at 94 k-points) and 23 s (bands at 37 k-points) on 16 vCPUs.", "r²SCAN+SOC single point with band energies (54 atoms, 20 k-points, with a search for the band edges over many further k-points): 50 s on 16 vCPUs (Intel Xeon).", "Together these used 46 vCPU-minutes.", "Of these, the runs added for a study of the band edges with spin–orbit coupling (methods run: r²SCAN, r²SCAN+SOC) used 27 vCPU-minutes.", "A calculation may also rest on runs that weren't added for it."]}}